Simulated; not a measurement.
{"material": "amorphous Ge₄₁Te₅₉", "family": "infrared chalcogenide glasses", "design": {"base": "Ge", "second": "Te", "second_percent": 59, "third": null, "third_percent": 0, "fourth": null, "fourth_percent": 0}, "nominal_atomic_percent": {"Ge": 41.0, "Te": 59.0}, "method": "One cell of this glass, which learned potentials quenched from the melt and DFT then relaxed. One cell's values scatter about the glass's. The melts were cooled under a load, which was chosen to bring six trial glasses near their measured densities. So fast a quench leaves more disorder than a real glass has, and the composition may really crystallise or unmix. VASP then calculated the cells in r²SCAN+rVV10 at one k-point, without spin. A cell counts as relaxed if no force is over 0.15 eV/Å. A learned potential proposes how the ions follow a strain or a field, and directions in which it slides are pinned. That can leave one cell's modulus a fifth too high. The moduli are Voigt's averages, an upper bound. Neighbours are counted within 0.4 Å of the sum of their covalent radii but not across four-membered rings, and their means are over the atoms. The mean bond length averages each kind of bond's median. The formation energy is from the elements' crystals and molecules, whose runs had their own cutoff and k-meshes, with no correction. The electrons' responses are plain r²SCAN's. The spectrum is of independent electrons on a finer mesh, with the empty bands raised by HSE06's shift. Tauc's line is fitted where α is 100,000 to 400,000 per cm. The index is at 1550 nm, from that spectrum alone. The index leaves out the defects' absorption, below the Tauc gap or under 0.25 eV in r²SCAN. A nearly gapless cell's index can be a fifth from the others'.", "check_against_measurements": {"summary": "Against measurements on chalcogenide films and glasses, this method's mean error, and its root-mean-square error in a change, were: density 3% low and 4% (32 cases, and 1 with no value); Young's modulus 14% low and 20% (32 cases); index 7% high and 11% (18 cases); dielectric constant κ 4% high and 24% (8 cases, and 2 with no value); Tauc gap 22% low and 29% (27 cases). Over amorphous materials of all sorts, they were 1% high and 2% for 50 bond lengths, and 1% high and 13% for 53 coordination numbers. Between like materials the Tauc gap did no better than predicting no change. There were too few cases to judge dielectric constant κ. No formation energy or thermal conductivity was compared.", "properties": {"density": {"bar": "met", "least_change_taken_as_resolved": "10%"}, "Young's modulus": {"bar": "missed, with an error in a change of 20%, against a bar of 13% and 44% for predicting no change", "least_change_taken_as_resolved": "22%"}, "refractive index": {"bar": "missed, with an error in a change of 11%, against a bar of 3.5% and 22% for predicting no change", "least_change_taken_as_resolved": "13%"}, "mean bond length": {"bar": "missed, with an error in a change of 2.7% among films, against a bar of 2% and 22% for predicting no change", "least_change_taken_as_resolved": "4%"}, "mean coordination number": {"bar": "missed, with an error in a change of 13% (15% among films), against a bar of 10% and 69% for predicting no change", "least_change_taken_as_resolved": "17%"}}, "failed": {"Tauc gap, between like materials": "an error in a change of 29%, against a bar of 9% and 24% for predicting no change"}}, "atoms_in_the_cell": {"Ge": 41, "Te": 59}, "density_g_per_cm3": 5.671, "youngs_modulus_gpa": 28.537, "mean_coordination": 2.96, "mean_bond_length_angstrom": 2.757, "formation_energy_ev_per_atom": 0.047, "bulk_modulus_gpa": 23.54, "shear_modulus_gpa": 10.993, "failures": [], "structure_from_the_learned_potential": {"cubic_cell_side_angstrom": 14.494, "positions_angstrom": {"Ge": [[13.108, 0.852, 9.36], [9.806, 4.922, 4.598], [9.904, 1.034, 4.291], [13.519, 13.731, 4.644], [13.403, 3.038, 4.391], [8.487, 3.705, 1.052], [3.585, 3.938, 12.27], [4.911, 5.619, 1.198], [7.633, 12.521, 3.384], [3.979, 9.846, 14.11], [1.477, 3.592, 1.17], [13.478, 4.979, 8.569], [2.489, 1.375, 4.524], [12.869, 10.279, 9.712], [11.626, 13.531, 12.896], [2.83, 10.817, 8.998], [5.442, 13.437, 4.267], [8.857, 7.735, 1.037], [7.084, 8.915, 6.093], [6.655, 6.238, 9.165], [0.378, 11.67, 1.054], [10.474, 11.088, 5.311], [0.781, 11.323, 11.973], [4.13, 13.093, 7.589], [6.502, 3.266, 4.473], [1.447, 7.256, 1.901], [4.471, 2.595, 10.146], [12.401, 9.633, 2.238], [4.604, 12.864, 11.369], [3.348, 7.615, 7.46], [4.662, 1.851, 1.121], [12.591, 5.56, 1.924], [10.296, 7.488, 7.675], [0.759, 1.233, 8.036], [5.844, 9.068, 2.593], [7.484, 11.781, 13.825], [7.403, 5.795, 12.416], [8.05, 0.365, 11.925], [3.161, 5.794, 9.218], [10.423, 11.125, 1.516], [11.008, 3.775, 11.767]], "Te": [[0.248, 1.375, 2.801], [7.021, 1.403, 9.671], [0.676, 3.551, 6.812], [9.28, 9.994, 7.503], [7.183, 1.458, 2.619], [8.786, 2.771, 6.015], [5.311, 11.383, 1.42], [3.124, 8.464, 3.571], [9.693, 5.745, 13.852], [2.75, 0.624, 9.698], [13.261, 6.03, 13.98], [13.888, 9.832, 4.397], [11.052, 7.452, 2.898], [8.888, 13.292, 5.649], [1.518, 9.388, 7.202], [13.439, 3.211, 13.045], [1.455, 11.656, 3.445], [3.389, 14.049, 2.695], [14.443, 9.038, 0.475], [5.16, 0.768, 6.148], [3.822, 6.299, 5.247], [6.067, 7.922, 0.129], [4.905, 11.261, 5.599], [8.185, 6.338, 6.705], [0.153, 5.63, 3.547], [8.161, 4.144, 10.378], [0.507, 12.183, 9.546], [12.368, 6.562, 6.473], [3.613, 3.589, 2.965], [6.318, 12.973, 9.243], [5.929, 14.301, 13.335], [9.028, 13.476, 1.322], [12.154, 1.203, 5.913], [5.582, 10.436, 12.019], [11.581, 2.967, 9.128], [10.746, 7.186, 10.214], [9.085, 12.537, 11.51], [8.45, 9.864, 3.245], [6.029, 3.785, 14.034], [11.244, 3.358, 2.436], [2.549, 6.053, 14.318], [4.676, 6.552, 11.225], [1.238, 13.866, 6.235], [1.382, 4.482, 10.621], [12.728, 10.905, 12.419], [12.641, 13.079, 1.072], [12.645, 11.893, 6.72], [14.237, 8.018, 10.462], [4.716, 4.085, 7.924], [8.2, 8.098, 10.798], [2.128, 12.577, 13.805], [2.127, 9.114, 11.323], [2.458, 1.852, 13.772], [7.549, 5.481, 3.051], [11.405, 13.428, 8.785], [5.455, 8.868, 8.367], [9.705, 9.76, 13.853], [9.859, 1.719, 13.228], [13.803, 0.499, 11.868]]}}, "structure_relaxed_by_dft": {"cubic_cell_side_angstrom": 14.544, "positions_angstrom": {"Ge": [[13.156, 0.826, 9.305], [9.937, 4.986, 4.725], [10.002, 1.046, 4.254], [13.55, 13.746, 4.549], [13.421, 3.149, 4.478], [8.525, 3.754, 1.266], [3.722, 3.829, 12.431], [4.956, 5.786, 1.298], [7.522, 12.747, 3.364], [3.524, 10.222, 14.154], [1.512, 3.689, 1.217], [13.738, 4.999, 8.636], [2.392, 1.482, 4.495], [12.904, 10.123, 9.55], [11.745, 13.48, 12.557], [2.861, 10.694, 9.005], [5.26, 13.395, 4.342], [8.9, 7.852, 1.026], [7.042, 8.799, 6.205], [6.734, 6.199, 9.36], [0.206, 11.648, 1.036], [10.423, 10.993, 5.216], [0.673, 11.296, 11.801], [4.088, 13.23, 7.665], [6.58, 3.386, 4.807], [1.612, 7.421, 1.821], [4.547, 2.473, 10.29], [12.477, 9.772, 2.235], [4.543, 12.973, 11.343], [3.429, 7.474, 7.593], [4.736, 1.745, 1.264], [12.622, 5.655, 1.985], [10.413, 7.629, 7.828], [0.754, 1.237, 7.992], [5.746, 9.388, 2.236], [7.448, 11.834, 13.851], [7.426, 5.657, 12.592], [8.129, 0.295, 11.928], [3.259, 5.686, 9.371], [10.552, 11.549, 1.674], [11.143, 3.783, 11.808]], "Te": [[0.199, 1.507, 2.744], [7.1, 1.318, 9.654], [0.774, 3.586, 6.784], [9.219, 10.05, 7.521], [7.182, 1.634, 2.895], [8.984, 2.781, 6.089], [5.092, 11.708, 1.271], [3.661, 8.099, 3.52], [9.717, 5.782, 13.968], [2.764, 0.549, 9.656], [13.239, 6.03, 14.032], [14.035, 9.717, 4.428], [11.068, 7.613, 2.914], [8.95, 13.286, 5.563], [1.601, 9.219, 7.189], [13.567, 3.17, 13.063], [1.387, 11.584, 3.449], [3.309, 14.187, 2.708], [14.386, 8.989, 0.377], [5.125, 0.76, 6.14], [4.083, 6.059, 5.539], [6.148, 8.062, 0.009], [4.696, 11.233, 5.632], [8.328, 6.323, 6.932], [0.257, 5.769, 3.463], [8.241, 4.1, 10.55], [0.47, 12.102, 9.322], [12.507, 6.777, 6.599], [3.679, 3.668, 2.913], [6.316, 12.983, 9.263], [5.933, 14.335, 13.308], [8.744, 13.652, 1.161], [12.231, 1.159, 5.919], [5.265, 10.514, 12.091], [11.739, 3.04, 9.188], [10.746, 7.457, 10.434], [9.032, 12.428, 11.527], [8.06, 10.073, 3.363], [6.079, 3.815, 14.166], [11.231, 3.434, 2.541], [2.668, 6.108, 14.314], [4.768, 6.558, 11.397], [1.222, 13.963, 6.129], [1.474, 4.318, 10.678], [12.704, 10.743, 12.256], [12.554, 13.28, 0.719], [12.66, 11.831, 6.553], [14.324, 7.881, 10.352], [4.888, 4.018, 8.107], [8.12, 8.087, 10.98], [1.964, 12.599, 13.743], [2.098, 9.061, 11.33], [2.539, 1.897, 13.885], [7.646, 5.553, 3.202], [11.448, 13.4, 8.791], [5.474, 8.829, 8.538], [9.857, 9.967, 14.125], [10.031, 1.608, 13.147], [14.015, 0.499, 11.801]]}}, "run_times": ["melt and quench on a learned NEP in LAMMPS, and an anneal on PET-MAD-S 1.6, 6 runs (100 atoms): 1,029 to 1,489 s each on 4 vCPUs (AMD EPYC).", "r²SCAN+rVV10 relaxation in VASP, 5 runs (100 atoms): 427 to 947 s each on 16 vCPUs (AMD EPYC).", "r²SCAN response to a field in VASP, 2 runs (100 atoms): 2,420 to 4,039 s each on 16 vCPUs (AMD EPYC, Intel Xeon).", "r²SCAN+rVV10 force constants in VASP, 2 runs (100 atoms): 514 to 825 s each on 16 vCPUs (AMD EPYC).", "r²SCAN+rVV10 elastic constants in VASP, 5 runs (100 atoms): 837 to 1,385 s each on 16 vCPUs (AMD EPYC, Intel Xeon).", "HSE06 levels in VASP, 3 runs (100 atoms): 156 to 191 s each on 16 vCPUs (AMD EPYC, Intel Xeon).", "r²SCAN optical spectrum in VASP, 3 runs (100 atoms): 464 to 550 s each on 16 vCPUs (AMD EPYC, Intel Xeon).", "r²SCAN response to a field in VASP, with no result: 56 s on 16 vCPUs (Intel Xeon)."]}